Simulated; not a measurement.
{"formula": "PbF2", "space_group": "Pnma", "property": "refractive index and optical absorption", "method": {"name": "r²SCAN by independent particles, moved to HSE06's gap, without excitons, local fields, phonons or spin–orbit coupling", "program": "dft", "known_error": "In our tests on 54 crystals with direct gaps over 1.2 eV, it missed the refractive index measured below the gap by 3% on average, while Abbe numbers were about a quarter too high, and absorption near the edge was often only half the measured."}, "notes": ["If p, d or f levels of Pb form a band edge, spin–orbit coupling mixes them, which can brighten a weak or forbidden transition, though not one that parity forbids.", "The onsets share the error of HSE06's gap. In our tests on ten halides of Tl or Pb, HSE06 without spin–orbit coupling missed the measured gap by 0.3 eV on average, either way.", "In our tests on five halides of Tl or Pb, HSE06's gap with the coupling was 0.4 to 1.0 eV narrower than the measured one.", "The remaining notes are on the crystal's structure and ground state.", "Without spin–orbit coupling, the gap in r²SCAN of a halide of Tl or Pb is typically about 10% too narrow.", "With spin–orbit coupling a gap in r²SCAN is usually too narrow, so it needn't be nearer the real one than the gap without."], "caution": "Some of these results are doubtful; see the notes after them.", "structure": {"cell": {"a": 6.419, "b": 3.884, "c": 7.683}, "sites": [["Pb", "4c", 0.2445, 0.25, 0.1043], ["F", "4c", 0.0271, 0.25, 0.8482], ["F", "4c", 0.1406, 0.25, 0.4362]], "relaxed_in": "r²SCAN", "starting_structure": "a measured one from the Crystallography Open Database"}, "values": {"refractive_index_at_long_wavelengths": 1.86, "electronic_permittivity": 3.47, "refractive_index_at_589_nm": 1.9, "refractive_index_at_589_nm_by_polarisation": {"along a": 1.9, "along b": 1.9, "along c": 1.89}, "birefringence_at_long_wavelengths": 0.015, "birefringence_at_589_nm": 0.017, "abbe_number": 35, "onset_of_direct_absorption_at_1_per_μm_eV": 5.9, "onset_above_band_gap_eV": 0.33, "onset_of_direct_absorption_at_10_per_μm_eV": 5.99, "direct_absorption_at_589_nm_per_μm": 0, "efficiency_of_an_ideal_solar_cell_0.5_μm_thick_by_direct_absorption_percent": 0.0}, "measured": ["Measured on PbF2 (phase not stated): electronic permittivity 3.08.", "Measured on PbF2 (fluorite, Fm-3m): electronic permittivity 2.9 (approximate value).", "Measured: refractive index 1.847 (at 589 nm, 9-coordinate polymorph).", "Measured: refractive index 1.83 (orthorhombic, powder, average index).", "Measured: refractive index 1.847 (9-coordinated Pb, at 589 nm, mean over crystal directions if anisotropic)."], "ground_state": {"method": "r²SCAN", "program": "dft", "energy_above_hull_meV_per_atom": 0, "magnetic_order": "none"}, "notes_on_the_results": {"notes": ["Every transition is moved up by 0.81 eV, which makes the least direct gap 5.83 eV, as in HSE06. The band gap in HSE06 is 5.57 eV, and without phonons nothing is absorbed between the two.", "The transition across r²SCAN's least direct gap, at Γ, is forbidden or nearly so: its Kane energy 2|p|²/m is under 0.01 eV. The first transition at that point whose mean Kane energy is 1 eV or more lies 0.07 eV higher.", "The polarisations' onsets lie close together: their spread, from where one reaches 1 per μm to where all do, is 0.07 eV.", "Up to 13 eV, the mean ε₂, smoothed by 0.1 eV, has 5 peaks, of which the lowest in energy and the most prominent are 5.0 at 6.8 eV, 6.4 at 8.3 eV, 5.9 at 9.6 eV and 3.1 at 11.3 eV.", "Spin–orbit coupling, which is left out, narrows the least direct gap by 0.37 eV, and may move the onsets by as much."]}, "run_times": {"this_property": ["HSE06 single point with band energies (12 atoms, 45 k-points, bands at 9 k-points): 14 s on 16 vCPUs (AMD EPYC).", "r²SCAN single point with independent-particle optics (12 atoms, 90 k-points, 45-point k-mesh for the optics, 96 bands, k·p interpolation between the k-points): 42 s on 4 vCPUs (AMD EPYC).", "r²SCAN single point with independent-particle optics (12 atoms, 90 k-points, 1 k-point for the optics, 25 empty bands): 11 s on 4 vCPUs (AMD EPYC).", "Together these used 7.3 vCPU-minutes."]}}